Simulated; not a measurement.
{"formula": "Mg6ZnCoO8", "space_group": "P4/mmm", "property": "altermagnetism and spin splitting", "method": {"name": "r²SCAN+U (U = 2.3 eV on Co)", "program": "dft", "known_error": "Its classing of a given order agreed with a second analysis for all 137 antiferromagnets in our tests, so it is as sure as the calculated order and structure."}, "notes": ["In the calculated order, spins are opposed in all of the Co–Co pairs at 4.22 Å and in none at 5.97 Å. The real crystal's pattern can be another.", "The remaining notes are on the crystal's structure and ground state.", "In our tests on oxides, the gap in r²SCAN with a U missed measured ones by 0.5 eV on average, and was about as often too wide as too narrow.", "r²SCAN+U can choose the wrong magnetic order, or give one to a crystal that really has none."], "values": {"is_altermagnet": false, "largest_spin_moment_within_a_sphere_μB": 2.58}, "structure": {"cell": {"a": 4.223, "c": 8.436}, "sites": [["Mg", "1a", 0, 0, 0], ["Mg", "1c", 0.5, 0.5, 0], ["Mg", "4i", 0, 0.5, 0.2506], ["Zn", "1b", 0, 0, 0.5], ["Co", "1d", 0.5, 0.5, 0.5], ["O", "2e", 0, 0.5, 0.5], ["O", "2f", 0, 0.5, 0], ["O", "2g", 0, 0, 0.2477], ["O", "2h", 0.5, 0.5, 0.2476]], "relaxed_in": "r²SCAN+U (U = 2.3 eV on Co)", "starting_structure": "a calculated one from the Alexandria database"}, "ground_state": {"method": "r²SCAN+U", "program": "dft", "energy_above_hull_meV_per_atom": 14, "magnetic_order": "antiferromagnetic"}, "notes_on_the_results": {"notes": ["It isn't an altermagnet, since a translation takes one spin's atoms to the other's, which makes the two spins' bands the same at every k-point. None of the orders that were searched is one."]}}